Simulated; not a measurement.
{"formula": "Ce2Pd2In", "space_group": "P4/mbm", "property": "magnetic moments under pressure", "method": {"name": "r²SCAN, from cells of slightly less and more volume with the shape and atoms relaxed, at 0 K", "program": "dft", "known_error": "In our tests of r²SCAN on three strongly magnetic metals, the net moment's fall with pressure was within 12% of the measured one in two of them, but three times too small in YFe₂, and in 29 crystals whose d ln m/d ln V was 1 or more, another meta-GGA found no magnetic order in half, and typically differed by a factor of two in the rest."}, "notes": ["The remaining notes are on the crystal's structure and ground state.", "r²SCAN leaves the 4f electron of trivalent Ce at the Fermi level, which can make an insulator a metal. A partly filled 4f shell has several states in r²SCAN, and a calculation can end in one that is up to 0.1 eV per atom above the lowest.", "r²SCAN can give a metal moments that are too large, or that the real one lacks, and can choose the wrong order."], "caution": "Some of these results are doubtful; see the notes after them.", "structure": {"cell": {"a": 7.807, "c": 3.867}, "sites": [["Ce", "4g", 0.1751, 0.6751, 0], ["Pd", "4h", 0.3705, 0.8705, 0.5], ["In", "2b", 0, 0, 0.5]], "relaxed_in": "r²SCAN", "starting_structure": "a calculated one from the Materials Project"}, "values": {"hydrostatic_bulk_modulus_GPa": 75.7}, "ground_state": {"method": "r²SCAN", "program": "dft", "energy_above_hull_meV_per_atom": 23, "magnetic_order": "ferromagnetic", "kind_of_order_is_decided_in_this_method": false}, "notes_on_the_results": {"notes": ["With 2% less and more volume (steps of 0.02 in ln V), and the shape and atoms relaxed, in the same magnetic order, the pressure changes by +1.58 and −1.45 GPa, which is a bulk modulus of 75.7 GPa. Each 1% of volume changes a by 0.32% and c by 0.35%.", "The integral of the spin density's size, which is 0.40 μB per atom, changes by −2.71% when squeezed and by +2.66% when stretched, so d ln m/d ln V is 1.34. The net moment changes by −0.055 and +0.054 μB per formula unit.", "Its elastic constants didn't settle whether the structure is mechanically stable, and these results are for it with its symmetry kept.", "The remaining notes are on the crystal's structure and ground state.", "The crystal lies 23 meV per atom above another structure of this formula, one from the Materials Project in space group P4/mbm, which starts out like this one and relaxes to a lower minimum.", "The magnetic order is undecided, since the runs disagree on how the lowest states rank.", "The magnetic order is in doubt, since the runs that ranked the orders may have filled the orbitals differently.", "An earlier run with moments ended about 24 meV per atom below the ground state that is given, in a state of the electrons that the final runs didn't find again. So the crystal's energy is probably too high by about that, and the differences between its magnetic orders are in doubt."]}, "run_times": {"this_property": ["r²SCAN relaxation in a fixed cell, 5 runs (10 atoms, 400 k-points, spin-polarised): from 2.3 min (1 step) to 8.8 min (3 steps) on 16 vCPUs (AMD EPYC), summing to 19 min.", "r²SCAN relaxation in a fixed cell, with its SCF unconverged (10 atoms, 400 k-points, spin-polarised): 3.1 min on 16 vCPUs (AMD EPYC).", "Together these used 5.9 vCPU-hours."]}}